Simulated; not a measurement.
{"material": "amorphous Sr₀.₈In₀.₂O₁.₁ on 4H-SiC", "family": "amorphous insulators on GaN and silicon carbide", "design": {"channel": "4H-SiC", "host": "Sr", "guest": "In", "share": 0.2, "nitrogen": 0}, "what": "one cell of amorphous Sr₀.₈In₀.₂O₁.₁", "formula": "In10Sr40O55", "method": "Quenched from the melt with the learned potential PET-MAD, which also gave the vibrations, and relaxed with its cell in r²SCAN (our DFT code). The gap with vibrations is from one snapshot, so its difference from the gap at rest is noisy. A gap is at Γ. It passes over one filled level for every 20 anions, and up to as many empty ones that are spread over fewer than ten atoms. Our DFT code is version 0.2.0, and VASP is version 6.6.1, in our patched build r10. PET-MAD gives forces in two ways, as the gradient of its energy and by a quicker direct prediction, which needn't agree with it. This cell was quenched with the gradient, and the glasses in the method's own check against measurements with the direct forces. The optical permittivity is from r²SCAN in VASP.", "check_against_measurements": {"summary": "Barriers for holes were compared with 18 photoemission values from three groups, mostly of simple oxides on GaN. A change of insulator within one group's values was 0.63 eV off, against 1.03 eV for predicting no change, but among the metal oxides alone it was hardly better than predicting no change. Barriers for electrons failed the same check (1.6 eV off, no better than no change), and oxynitrides, the interface's own dipole and the other properties are unchecked.", "properties": {"barrier for holes": {"bar": "missed, with an error in a change of 0.63 eV, where 0.5 was allowed and predicting no change gives 1.03", "least_change_taken_as_resolved": "0.65 eV"}}, "failed": {"barrier for electrons": "an error in a change of 1.63 eV, against a bar of 0.50 and 1.60 for predicting no change"}}, "known_limit": "Against 12 measured cases on GaN and SiC, ten of this method's conduction edges were within about 0.8 eV, as often high as low. MgO's was about 3 eV too low, and that of an oxide of Al and Ti 1.5 eV too high. So a change in the barrier for electrons between insulators was no better than predicting none.", "caveats": ["By our own rule, a cell is partly crystallised if its cations' strongest Bragg peak is over half a perfect crystal's. Glassy ones have 0.15 to 0.4 of it, and some lie between.", "The hybrid's gaps of these glasses can miss those of real films by about 2 eV either way. Silica's is 9.9 eV against a measured 8.9 (Afanas'ev and Stesmans, 2000), and MgO's barriers on GaN are 2.3 eV for holes and 0.1 for electrons, against a measured 1.2 and 2.8 (Supardan and colleagues, 2019)."], "quench_ps": 13.8, "partly_crystallised": false, "density_g_cm3": 4.646, "optical_permittivity_zz": 3.452, "gap_ev": {"r2scan": 2.239, "hse06": 3.165, "dielectric_dependent_pbe0": 4.227, "dielectric_dependent_pbe0_with_vibrations": 4.097}, "cations": {"In": {"anions_around": 4.5, "median_bond_angstrom": 2.118}, "Sr": {"anions_around": 5.425, "median_bond_angstrom": 2.519}}, "largest_force_left_ev_angstrom": 0.016, "structure_from_learned_potential": {"lattice_angstrom": [[12.604, 0.0, 0.0], [0.0, 12.604, 0.0], [0.0, 0.0, 12.604]], "sites_fractional": [["O", 0.1426, 0.5109, 0.3035], ["Sr", 0.736, 0.6674, 0.3924], ["O", 0.3929, 0.6181, 0.2948], ["Sr", 0.6742, 0.291, 0.8025], ["O", 0.4287, 0.6748, 0.7418], ["O", 0.3524, 0.1274, 0.6786], ["Sr", 0.2206, 0.7302, 0.6078], ["Sr", 0.9315, 0.1885, 0.7908], ["Sr", 0.5437, 0.6008, 0.8893], ["Sr", 0.7978, 0.3384, 0.2911], ["In", 0.7212, 0.519, 0.6266], ["In", 0.5847, 0.4346, 0.4069], ["Sr", 0.0343, 0.7008, 0.9762], ["O", 0.6818, 0.313, 0.456], ["O", 0.0873, 0.8855, 0.9906], ["Sr", 0.3293, 0.0123, 0.3216], ["Sr", 0.0654, 0.3537, 0.2311], ["O", 0.8092, 0.3959, 0.6926], ["O", 0.843, 0.6052, 0.5515], ["Sr", 0.4081, 0.496, 0.6691], ["O", 0.9757, 0.0166, 0.4876], ["O", 0.244, 0.2367, 0.3362], ["Sr", 0.0772, 0.0172, 0.1457], ["In", 0.4225, 0.358, 0.9107], ["Sr", 0.9559, 0.506, 0.7577], ["O", 0.6989, 0.0527, 0.4633], ["O", 0.4422, 0.0889, 0.4666], ["Sr", 0.9131, 0.9383, 0.9179], ["O", 0.8068, 0.2687, 0.9305], ["Sr", 0.5149, 0.5378, 0.1788], ["Sr", 0.932, 0.7642, 0.6319], ["Sr", 0.6618, 0.8266, 0.0707], ["O", 0.0454, 0.2082, 0.6267], ["Sr", 0.3593, 0.2715, 0.1734], ["O", 0.7124, 0.1756, 0.2144], ["O", 0.2094, 0.0687, 0.4921], ["O", 0.7832, 0.8553, 0.7325], ["O", 0.2212, 0.1697, 0.8564], ["Sr", 0.6659, 0.9851, 0.8292], ["Sr", 0.8209, 0.9974, 0.6053], ["Sr", 0.3011, 0.455, 0.3969], ["O", 0.6376, 0.6353, 0.0591], ["Sr", 0.7887, 0.7057, 0.8687], ["Sr", 0.1029, 0.8897, 0.4009], ["O", 0.4731, 0.364, 0.3104], ["Sr", 0.8388, 0.2734, 0.5531], ["O", 0.594, 0.8135, 0.8889], ["In", 0.32, 0.2016, 0.4844], ["O", 0.7458, 0.0078, 0.0006], ["O", 0.9843, 0.0037, 0.7433], ["In", 0.8768, 0.8006, 0.2081], ["O", 0.8933, 0.5473, 0.9419], ["O", 0.2026, 0.9238, 0.6693], ["Sr", 0.2641, 0.847, 0.0565], ["O", 0.1863, 0.3248, 0.0843], ["O", 0.3256, 0.3424, 0.5583], ["O", 0.9719, 0.916, 0.2595], ["O", 0.9785, 0.1581, 0.2426], ["O", 0.2127, 0.9, 0.2276], ["O", 0.2022, 0.6676, 0.0598], ["Sr", 0.424, 0.8453, 0.812], ["O", 0.3056, 0.5854, 0.5336], ["O", 0.2926, 0.417, 0.8255], ["O", 0.7586, 0.1451, 0.6987], ["Sr", 0.0632, 0.1923, 0.4185], ["O", 0.497, 0.9357, 0.6616], ["Sr", 0.4391, 0.6945, 0.4588], ["Sr", 0.5823, 0.1219, 0.0709], ["Sr", 0.8502, 0.1638, 0.0838], ["Sr", 0.6103, 0.766, 0.6671], ["O", 0.6143, 0.7734, 0.481], ["O", 0.9489, 0.3543, 0.4085], ["In", 0.9044, 0.3897, 0.9723], ["Sr", 0.1567, 0.9893, 0.8473], ["O", 0.8571, 0.7738, 0.0447], ["In", 0.0863, 0.043, 0.6145], ["O", 0.421, 0.2161, 0.9925], ["In", 0.1244, 0.2404, 0.9638], ["O", 0.3299, 0.8588, 0.4683], ["O", 0.8967, 0.3856, 0.1338], ["O", 0.0668, 0.7313, 0.4965], ["In", 0.3446, 0.9788, 0.5866], ["Sr", 0.2198, 0.6725, 0.2529], ["O", 0.5484, 0.1345, 0.8272], ["Sr", 0.5898, 0.9242, 0.3907], ["O", 0.9898, 0.6884, 0.7875], ["Sr", 0.2347, 0.4937, 0.9954], ["O", 0.4651, 0.0927, 0.2153], ["O", 0.5354, 0.4189, 0.8128], ["Sr", 0.8009, 0.5671, 0.1262], ["O", 0.5796, 0.5336, 0.5376], ["Sr", 0.2145, 0.2857, 0.7067], ["O", 0.0356, 0.3537, 0.8708], ["O", 0.682, 0.5067, 0.29], ["O", 0.3361, 0.9702, 0.9225], ["Sr", 0.8376, 0.0386, 0.3232], ["Sr", 0.9961, 0.5615, 0.4159], ["In", 0.3852, 0.1161, 0.854], ["O", 0.6855, 0.6082, 0.7561], ["O", 0.0126, 0.1166, 0.972], ["O", 0.7276, 0.8536, 0.2637], ["Sr", 0.5773, 0.1826, 0.3496], ["O", 0.8938, 0.6529, 0.2737], ["O", 0.4126, 0.4565, 0.043], ["Sr", 0.5569, 0.116, 0.6246]]}, "structure_after_r2scan": {"lattice_angstrom": [[12.299, -0.015, -0.096], [-0.015, 12.903, 0.098], [-0.096, 0.098, 12.462]], "sites_fractional": [["O", 0.1433, 0.5148, 0.2941], ["Sr", 0.733, 0.6586, 0.3998], ["O", 0.3988, 0.6183, 0.2982], ["Sr", 0.6727, 0.2915, 0.8019], ["O", 0.4136, 0.6832, 0.7221], ["O", 0.3496, 0.1305, 0.672], ["Sr", 0.2069, 0.7086, 0.6406], ["Sr", 0.9341, 0.1874, 0.7925], ["Sr", 0.5208, 0.6026, 0.8896], ["Sr", 0.8007, 0.33, 0.2856], ["In", 0.7175, 0.5201, 0.6365], ["In", 0.59, 0.4274, 0.4041], ["Sr", 0.0426, 0.7079, 0.9619], ["O", 0.6826, 0.3032, 0.4527], ["O", 0.091, 0.8875, 0.9875], ["Sr", 0.3274, 0.0156, 0.321], ["Sr", 0.0704, 0.3557, 0.2338], ["O", 0.81, 0.3977, 0.6972], ["O", 0.8486, 0.5989, 0.564], ["Sr", 0.4056, 0.4938, 0.6623], ["O", 0.9729, 0.0079, 0.49], ["O", 0.2391, 0.2434, 0.34], ["Sr", 0.0747, 0.0108, 0.1445], ["In", 0.4203, 0.3664, 0.9068], ["Sr", 0.9688, 0.5059, 0.7515], ["O", 0.6943, 0.0471, 0.4665], ["O", 0.4432, 0.0968, 0.466], ["Sr", 0.9031, 0.9343, 0.9164], ["O", 0.8087, 0.2717, 0.9322], ["Sr", 0.5166, 0.5372, 0.1769], ["Sr", 0.9317, 0.7571, 0.6378], ["Sr", 0.653, 0.8263, 0.0754], ["O", 0.0462, 0.2013, 0.623], ["Sr", 0.3584, 0.2687, 0.1758], ["O", 0.7107, 0.172, 0.2099], ["O", 0.2092, 0.0623, 0.4878], ["O", 0.7902, 0.852, 0.7582], ["O", 0.2218, 0.1767, 0.8547], ["Sr", 0.6472, 0.9766, 0.8318], ["Sr", 0.8207, 0.9958, 0.6133], ["Sr", 0.3022, 0.4544, 0.3933], ["O", 0.6449, 0.6352, 0.0506], ["Sr", 0.7675, 0.6936, 0.8914], ["Sr", 0.1003, 0.8854, 0.4039], ["O", 0.4733, 0.3678, 0.3022], ["Sr", 0.8447, 0.28, 0.5568], ["O", 0.5717, 0.8084, 0.8923], ["In", 0.3175, 0.2015, 0.4907], ["O", 0.7368, 0.0025, 0.0035], ["O", 0.9869, 0.0044, 0.7447], ["In", 0.8722, 0.7987, 0.2127], ["O", 0.9035, 0.5517, 0.9345], ["O", 0.2165, 0.9198, 0.6737], ["Sr", 0.2733, 0.8518, 0.0569], ["O", 0.1894, 0.3312, 0.0829], ["O", 0.3289, 0.3426, 0.558], ["O", 0.967, 0.9149, 0.2606], ["O", 0.9737, 0.1533, 0.241], ["O", 0.2135, 0.8959, 0.2277], ["O", 0.2114, 0.6744, 0.0506], ["Sr", 0.4008, 0.8491, 0.8018], ["O", 0.285, 0.5802, 0.532], ["O", 0.287, 0.4251, 0.8182], ["O", 0.7622, 0.1488, 0.6959], ["Sr", 0.0594, 0.1858, 0.4144], ["O", 0.506, 0.9441, 0.6706], ["Sr", 0.4305, 0.6921, 0.4709], ["Sr", 0.5768, 0.1217, 0.0646], ["Sr", 0.8503, 0.1595, 0.0806], ["Sr", 0.6057, 0.7686, 0.6786], ["O", 0.6176, 0.7638, 0.4939], ["O", 0.9542, 0.3515, 0.4062], ["In", 0.9038, 0.3952, 0.9679], ["Sr", 0.1574, 0.9989, 0.8511], ["O", 0.8588, 0.7753, 0.0461], ["In", 0.0899, 0.0389, 0.614], ["O", 0.422, 0.228, 0.9889], ["In", 0.1268, 0.2432, 0.9659], ["O", 0.371, 0.8756, 0.4553], ["O", 0.9007, 0.3918, 0.1314], ["O", 0.0641, 0.7335, 0.5019], ["In", 0.3523, 0.9811, 0.5828], ["Sr", 0.2227, 0.6735, 0.2464], ["O", 0.5523, 0.1382, 0.8283], ["Sr", 0.5777, 0.9136, 0.4059], ["O", 0.0469, 0.6741, 0.766], ["Sr", 0.2267, 0.4985, 0.989], ["O", 0.4556, 0.1002, 0.2093], ["O", 0.536, 0.423, 0.8066], ["Sr", 0.8095, 0.5657, 0.1345], ["O", 0.5794, 0.5247, 0.5329], ["Sr", 0.209, 0.2915, 0.704], ["O", 0.0367, 0.3529, 0.8683], ["O", 0.6895, 0.5013, 0.2882], ["O", 0.3452, 0.9802, 0.9248], ["Sr", 0.83, 0.0325, 0.3239], ["Sr", 0.0061, 0.5645, 0.4212], ["In", 0.3866, 0.1242, 0.8505], ["O", 0.6727, 0.6105, 0.7587], ["O", 0.0181, 0.1169, 0.973], ["O", 0.7178, 0.8464, 0.2659], ["Sr", 0.5767, 0.1775, 0.3464], ["O", 0.8951, 0.6555, 0.2823], ["O", 0.4153, 0.4787, 0.025], ["Sr", 0.566, 0.1232, 0.6204]]}, "run_times": ["r²SCAN and HSE06 on the channel's crystal in our DFT code (8 atoms): 8 s on 16 vCPUs (Intel Xeon).", "melt and quench of the insulator on the channel with PET-MAD, 10 runs (285 atoms): 928 to 1,990 s each on 16 vCPUs (AMD EPYC).", "r²SCAN relaxation of the stack in our DFT code, 10 runs (381 atoms): 264 to 814 s each on 16 vCPUs (AMD EPYC, Intel Xeon).", "melt, quench and vibrations of the glass with PET-MAD, on its energy's gradient, 6 runs (105 atoms): 3,597 to 3,762 s each on 4 vCPUs (AMD EPYC).", "r²SCAN relaxation of the glass in our DFT code, 6 runs (105 atoms): 174 to 749 s each on 16 vCPUs (AMD EPYC, Intel Xeon).", "levels of the glass in our DFT code, once with HSE06 and twice with dielectric-dependent PBE0, 6 runs (105 atoms): 335 to 688 s each on 16 vCPUs (AMD EPYC, Intel Xeon)."]}